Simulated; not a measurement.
{"material": "amorphous In₇₅Hf₂₀Ga₅ oxide", "nominal_atomic_percent": {"Ga": 1.92, "Hf": 7.69, "In": 28.85, "O": 61.54}, "how_its_cells_were_made": "The learned potential PET-MAD-S 1.6 cooled 6 melts of about 104 atoms (starting temperature 3100 to 3600 K) at 68 to 240 K/ps, with its pressure corrected to DFT's, to 45% of their starting temperature, and then to 300 K in a few ps. VASP, in r²SCAN+rVV10 without spin, then relaxed each glass's atoms and volume at 0 K. Springs kept the hot anions from pairing. So fast a quench leaves more disorder than a real glass has, and the composition may really crystallise or unmix.", "cell": "Number 4 of 6. One cell's values scatter about the glass's.", "atoms_in_the_cell": {"Ga": 2, "Hf": 8, "In": 30, "O": 64}, "structure": {"method": "A learned potential's quench, last relaxed in r²SCAN+rVV10 by our DFT code.", "cubic_cell_side_angstrom": 11.058, "positions_angstrom": {"Ga": [[6.28, 8.08, 9.45], [2.45, 8.14, 6.63]], "Hf": [[5.03, 0.67, 10.76], [5.02, 8.28, 4.65], [10.49, 7.74, 10.13], [9.43, 4.42, 5.02], [3.94, 0.6, 5.77], [9.08, 10.51, 5.03], [1.95, 6.74, 0.83], [6.75, 6.15, 6.42]], "In": [[6.39, 3.0, 8.46], [10.06, 7.59, 6.9], [9.58, 4.99, 8.6], [4.6, 2.24, 3.04], [10.39, 9.43, 2.11], [4.19, 5.98, 9.07], [10.17, 1.69, 2.68], [6.16, 10.71, 7.69], [9.91, 2.44, 10.55], [10.33, 5.14, 1.97], [7.83, 5.99, 0.38], [1.87, 1.15, 0.65], [9.83, 2.16, 7.51], [1.03, 0.96, 5.1], [1.35, 5.3, 7.14], [6.74, 10.8, 2.74], [8.22, 10.73, 10.46], [4.48, 3.97, 0.46], [2.92, 9.55, 9.71], [6.91, 1.92, 5.26], [2.07, 3.67, 3.44], [2.26, 2.25, 8.71], [1.33, 6.76, 4.12], [2.58, 9.71, 2.61], [5.81, 5.26, 3.3], [7.56, 3.03, 1.74], [8.2, 7.45, 3.77], [5.21, 8.43, 1.22], [4.01, 4.36, 6.04], [0.26, 10.62, 8.32]], "O": [[7.67, 0.05, 6.28], [3.51, 2.21, 10.52], [6.01, 4.25, 6.78], [0.87, 7.27, 6.11], [0.97, 10.63, 1.6], [8.8, 6.61, 9.71], [10.19, 8.92, 8.45], [6.41, 3.23, 3.64], [0.33, 2.7, 4.23], [2.67, 1.92, 2.4], [7.69, 5.49, 4.56], [6.64, 1.19, 9.56], [1.45, 8.22, 10.52], [9.47, 8.58, 5.22], [6.08, 7.33, 2.99], [0.03, 6.25, 0.31], [5.02, 6.1, 5.15], [2.0, 9.47, 7.76], [10.68, 4.15, 6.69], [2.64, 10.87, 4.43], [8.7, 1.3, 0.96], [8.19, 0.95, 3.73], [10.53, 0.38, 6.46], [0.25, 2.47, 1.06], [10.67, 11.01, 3.8], [3.14, 5.52, 10.86], [6.07, 6.77, 8.19], [9.67, 0.7, 9.23], [6.72, 7.67, 0.11], [2.95, 4.05, 7.88], [5.65, 2.07, 1.16], [10.47, 5.86, 4.15], [4.96, 9.58, 3.05], [8.95, 6.74, 1.99], [6.81, 7.99, 5.56], [4.48, 10.82, 9.03], [5.43, 4.36, 9.69], [1.39, 5.36, 2.35], [4.43, 8.05, 9.97], [7.26, 9.51, 8.96], [0.23, 2.94, 8.98], [3.6, 10.53, 0.63], [8.41, 9.5, 3.12], [0.89, 8.14, 2.6], [9.21, 3.59, 3.06], [9.63, 9.26, 0.15], [6.4, 4.79, 1.3], [1.61, 0.39, 9.68], [8.75, 5.93, 6.81], [3.63, 2.6, 4.94], [6.4, 10.43, 0.7], [0.09, 6.34, 8.5], [2.21, 5.02, 5.11], [5.45, 0.73, 4.23], [4.02, 4.31, 2.54], [3.01, 8.08, 4.83], [4.79, 9.81, 6.15], [2.28, 1.17, 6.87], [3.12, 6.63, 7.45], [8.49, 3.27, 8.83], [8.57, 2.83, 5.99], [5.47, 1.59, 6.94], [9.0, 4.16, 0.43], [3.33, 7.83, 1.83]]}}, "density": {"method": "The volume that VASP's r²SCAN+rVV10 gave after the learned potential's quench.", "known_error": "It was 4% from the measured density (root mean square) in 45 oxide glasses and dense films.", "g_per_cm3": 7.41}, "thermal_conductivity": {"method": "Calculated by the harmonic theory of Allen and Feldman, in r²SCAN+rVV10 without spin, by our plane-wave PAW DFT code. That relaxed the cell's atoms again at its volume, to 0.003 eV/Å, and found its force constants by perturbation theory, at 500 eV and Γ. They were interpolated to 4×4×4 wavevectors, with the long-ranged forces of the Born charges. A mode's diffusivity sums its couplings to the others by the heat flux, and we gave that sum's delta function a Gaussian's standard deviation of 0.98 meV, which is four spacings of the lower half of the modes. The modes have Bose–Einstein statistics, and the structure is frozen at every temperature. Anharmonicity, the long free paths of sound waves, any electrons' heat and a film's interfaces are left out.", "known_error": "It usually reads low, and it failed its check on films. For about 55 bulk oxide glasses at room temperature, it gave a median 0.8 of the measured value, and 0.65 to 1.1 for eight in ten. About a quarter of those were measured as diffusivities, which we multiplied by our own heat capacities. For 19 oxide and nitride films the median was 0.8 too, but that range was 0.5 to 1.6, and it predicted the changes between one laboratory's films no better than assuming none. In–Zn and In–Ga–Zn oxides read 0.45 to 0.75, and no oxide of Hf or Zr could be checked. Other temperatures are nearly unchecked, and the cold values can be much lower still, as Si₃N₄'s was at 100 K.", "at_300_k_w_per_m_k": 0.817, "along_x_y_and_z_at_300_k_w_per_m_k": [0.827, 0.781, 0.843], "by_temperature_w_per_m_k": {"100 K": 0.446, "150 K": 0.594, "200 K": 0.697, "250 K": 0.768, "300 K": 0.817, "400 K": 0.876, "500 K": 0.908, "600 K": 0.926}}, "dielectric_response": {"method": "Perturbation theory in r²SCAN+rVV10 by our DFT code, on a shifted 2×2×2 mesh, with the ions' part from the harmonic modes at Γ. One soft mode can dominate that part in a cell.", "known_error": "These weren't themselves checked against measurements. In 356 oxide cells both constants were a median 2% above those of a method in VASP, whose static constant erred by about 25% against measured oxides. That one was 1.6 to 1.8 times too high for five of nine films with much La or Zr, and only 0.4 to 0.6 of the four highest measured constants, those of Nb₂O₅, SrTa₂O₆, LaLuO₃ and a bismuth borate.", "electronic_dielectric_constant": 4.35, "static_dielectric_constant": 16.6, "mean_born_charges_e": {"Ga": 2.9, "Hf": 4.89, "In": 3.32, "O": -2.26}}, "notes_on_the_results": {"remarks": ["1 of the 6 melts showed Bragg peaks at first, and ended amorphous only when cooled again, faster."]}, "run_times": ["r²SCAN+rVV10 relaxation, perturbation theory with a field and Allen–Feldman sums in our DFT code (104 atoms): 881 s on 16 vCPUs (AMD EPYC)."]}